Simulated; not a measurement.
{"material": "amorphous Ta₈₈Hf₁₂ oxide", "family": "amorphous high-κ oxides", "design": {"base": "Ta", "second": "Hf", "second_percent": 12, "third": null, "third_percent": 0, "fourth": null, "fourth_percent": 0, "nitrogen": 0}, "nominal_atomic_percent": {"Hf": 3.49, "O": 70.93, "Ta": 25.58}, "method": "One cell of this glass, which learned potentials quenched from the melt and DFT then relaxed. One cell's values scatter about the glass's. Springs kept the hot anions from pairing. So fast a quench leaves more disorder than a real glass has, and the composition may really crystallise or unmix. VASP then calculated the cells in r²SCAN+rVV10 at one k-point, without spin. A cell counts as relaxed if no force is over 0.15 eV/Å. A learned potential proposes how the ions follow a strain or a field, and directions in which it slides are pinned. That can leave one cell's modulus a fifth too high. The moduli are Voigt's averages, an upper bound. Neighbours are counted within 1.32 times the cation's usual distance to its three nearest anions, and their means are over the cations. The mean bond length averages each kind of bond's median. The formation energy is from the elements' crystals and molecules, whose runs had their own cutoff and k-meshes, with no correction. The electrons' responses are plain r²SCAN's. The spectrum is of independent electrons on a finer mesh, with the empty bands raised by HSE06's shift. Tauc's line is fitted where α is 30,000 to 200,000 per cm, and no gap is given where it ends well below the cells' lowest transitions. The index is at 633 nm, from ε∞ in a finite field, with that spectrum's dispersion.", "check_against_measurements": {"summary": "Against measurements on dense films and bulk glasses of oxides and oxynitrides, this method's mean error, and its root-mean-square error in a change, were: density 1% low and 5% (45 cases); Young's modulus 18% low and 21% (29 cases); index 1% high and 3% (34 cases); dielectric constant κ 3% low and 37% (76 cases); Tauc gap 13% low and 23% (31 cases, and 1 with no value). Over amorphous materials of all sorts, they were 1% high and 2% for 50 bond lengths, and 1% high and 13% for 53 coordination numbers. No formation energy or thermal conductivity was compared.", "properties": {"density": {"bar": "met", "least_change_taken_as_resolved": "12%"}, "Young's modulus": {"bar": "missed, with an error in a change of 21% (23% among films), against a bar of 11% and 64% for predicting no change", "least_change_taken_as_resolved": "26%"}, "refractive index": {"bar": "missed, with an error in a change of 4.1% among films, against a bar of 3.5% and 19% for predicting no change", "least_change_taken_as_resolved": "7%"}, "dielectric constant κ": {"bar": "missed, with an error in a change of 37% (45% among films), against a bar of 15% and 90% for predicting no change", "least_change_taken_as_resolved": "57%"}, "Tauc gap": {"bar": "missed, with an error in a change of 23%, against a bar of 9% and 39% for predicting no change", "least_change_taken_as_resolved": "26%"}, "mean bond length": {"bar": "missed, with an error in a change of 2.7% among films, against a bar of 2% and 22% for predicting no change", "least_change_taken_as_resolved": "4%"}, "mean coordination number": {"bar": "missed, with an error in a change of 13% (15% among films), against a bar of 10% and 69% for predicting no change", "least_change_taken_as_resolved": "17%"}}}, "atoms_in_the_cell": {"Hf": 4, "O": 73, "Ta": 26}, "density_g_per_cm3": 7.834, "youngs_modulus_gpa": 101.823, "mean_coordination": 5.833, "mean_bond_length_angstrom": 1.98, "formation_energy_ev_per_atom": -3.115, "static_dielectric_constant": 17.913, "refractive_index": 2.108, "tauc_gap_ev": 4.706, "bulk_modulus_gpa": 60.802, "shear_modulus_gpa": 41.7, "electronic_dielectric_constant": 4.264, "hse06_gap_between_levels_at_gamma_ev": 4.666, "failures": [], "structure_from_the_learned_potential": {"cubic_cell_side_angstrom": 11.263, "positions_angstrom": {"Hf": [[10.411, 2.888, 0.618], [6.51, 10.191, 1.25], [9.13, 1.571, 4.536], [1.264, 10.676, 5.51]], "O": [[8.118, 10.116, 2.437], [4.224, 4.472, 4.35], [6.011, 0.955, 1.349], [1.968, 11.12, 3.543], [1.202, 1.454, 5.679], [5.082, 4.138, 9.135], [9.017, 0.231, 8.55], [3.967, 10.354, 8.396], [0.578, 2.452, 2.319], [5.036, 10.271, 2.877], [1.896, 4.149, 7.285], [3.279, 10.54, 5.58], [6.422, 7.827, 5.785], [4.168, 5.935, 7.467], [11.245, 9.297, 4.703], [5.912, 1.022, 7.922], [5.775, 2.947, 3.163], [10.51, 0.234, 3.524], [9.041, 5.992, 3.801], [8.87, 7.729, 9.312], [2.592, 5.364, 9.747], [0.25, 6.847, 1.026], [8.328, 6.465, 1.112], [4.751, 3.533, 6.587], [7.706, 2.979, 8.307], [4.295, 3.134, 0.794], [0.4, 4.134, 10.911], [8.304, 2.064, 2.767], [10.14, 8.239, 2.603], [10.83, 3.491, 7.856], [1.102, 11.16, 7.648], [2.407, 4.411, 2.334], [1.724, 3.968, 4.929], [6.601, 6.8, 3.21], [2.603, 6.481, 5.473], [0.587, 9.912, 1.46], [7.637, 9.477, 7.796], [10.379, 8.809, 7.608], [8.572, 10.859, 5.094], [4.056, 1.578, 9.93], [2.827, 8.42, 0.505], [10.501, 4.534, 1.999], [4.753, 1.341, 5.109], [10.678, 9.778, 9.889], [0.389, 6.055, 3.697], [7.736, 10.109, 10.81], [1.443, 2.439, 9.273], [5.851, 10.456, 5.75], [4.513, 7.877, 9.48], [10.576, 0.871, 0.802], [10.015, 1.743, 6.428], [1.499, 8.838, 6.567], [4.528, 10.555, 11.253], [10.593, 3.29, 4.548], [2.235, 0.853, 0.763], [11.106, 6.66, 6.259], [6.645, 2.284, 10.743], [8.545, 3.451, 0.622], [1.91, 8.105, 3.371], [6.367, 4.502, 1.565], [6.02, 8.324, 0.92], [6.785, 4.801, 5.19], [8.6, 8.419, 4.787], [4.466, 6.061, 1.873], [5.692, 6.027, 10.732], [7.422, 2.165, 5.412], [9.972, 2.322, 9.972], [11.014, 5.867, 8.828], [1.938, 8.273, 9.236], [3.738, 1.492, 2.625], [1.963, 10.629, 9.927], [8.478, 6.368, 6.718], [3.279, 1.438, 7.328]], "Ta": [[5.861, 3.11, 5.074], [4.606, 0.085, 6.93], [0.411, 3.011, 6.133], [9.827, 6.959, 7.792], [7.067, 2.721, 1.474], [0.949, 4.434, 9.207], [1.334, 8.234, 1.627], [0.778, 4.245, 3.247], [9.352, 2.042, 8.301], [6.335, 6.528, 1.234], [8.822, 9.671, 9.39], [4.345, 5.921, 9.36], [4.336, 4.308, 2.38], [9.87, 6.372, 2.153], [1.063, 7.502, 5.152], [0.714, 0.532, 1.945], [3.331, 4.821, 6.134], [2.469, 0.988, 8.95], [9.531, 9.72, 3.636], [6.005, 2.552, 9.089], [3.492, 9.27, 10.159], [4.106, 1.245, 0.685], [7.497, 6.491, 4.828], [0.74, 9.473, 8.522], [3.941, 0.104, 3.84], [7.372, 9.438, 5.994]]}}, "structure_relaxed_by_dft": {"cubic_cell_side_angstrom": 11.177, "positions_angstrom": {"Hf": [[10.034, 2.832, 0.711], [6.529, 10.176, 1.186], [9.112, 1.618, 4.307], [1.269, 10.567, 5.476]], "O": [[8.046, 9.965, 2.435], [4.118, 4.192, 4.452], [6.053, 0.995, 1.288], [1.932, 11.078, 3.472], [1.157, 1.406, 5.644], [5.399, 4.462, 9.127], [9.19, 0.162, 8.489], [3.989, 10.24, 8.352], [0.51, 2.416, 2.28], [4.987, 10.238, 2.765], [1.821, 3.999, 7.272], [3.261, 10.419, 5.481], [6.452, 7.776, 5.937], [3.946, 5.867, 7.502], [11.172, 9.204, 4.698], [5.857, 1.04, 7.777], [5.788, 2.91, 3.164], [10.436, 0.214, 3.383], [8.924, 5.99, 3.752], [8.732, 7.6, 9.174], [2.524, 5.107, 9.743], [0.213, 6.755, 0.929], [8.123, 6.612, 1.162], [4.81, 3.457, 6.751], [7.606, 2.932, 8.03], [4.643, 3.172, 0.822], [0.306, 3.926, 10.947], [8.411, 2.172, 2.403], [10.171, 8.203, 2.539], [10.683, 3.425, 7.83], [1.117, 10.963, 7.622], [2.411, 4.299, 2.261], [1.627, 3.93, 4.876], [6.561, 7.109, 3.34], [2.606, 6.322, 5.372], [0.71, 9.84, 1.358], [7.606, 9.542, 7.765], [10.346, 8.653, 7.548], [8.552, 10.825, 5.013], [4.012, 1.753, 9.778], [2.87, 8.28, 0.497], [10.322, 4.507, 1.99], [4.654, 1.355, 5.07], [10.716, 9.458, 9.858], [0.377, 6.029, 3.603], [7.784, 10.034, 10.728], [1.274, 2.259, 9.209], [5.804, 10.386, 5.621], [4.704, 7.813, 9.371], [10.504, 0.831, 0.682], [9.87, 1.772, 6.282], [1.555, 8.693, 6.513], [4.551, 10.588, 11.092], [10.462, 3.285, 4.441], [2.263, 0.964, 0.567], [11.059, 6.512, 6.211], [6.575, 2.292, 10.483], [8.281, 3.764, 0.436], [1.916, 8.06, 3.334], [6.338, 4.687, 1.803], [5.831, 8.372, 0.818], [6.629, 4.805, 5.093], [8.604, 8.361, 4.837], [4.392, 6.127, 2.427], [5.027, 5.995, 11.159], [7.412, 2.122, 5.194], [9.625, 2.385, 9.944], [10.933, 5.771, 8.86], [2.136, 8.051, 9.131], [3.717, 1.53, 2.511], [2.004, 10.39, 9.864], [8.455, 6.115, 6.67], [3.19, 1.358, 7.285]], "Ta": [[5.814, 3.038, 5.085], [4.561, 0.054, 6.856], [0.35, 2.97, 6.076], [9.784, 6.801, 7.747], [6.896, 2.901, 1.301], [0.871, 4.258, 9.258], [1.322, 8.111, 1.584], [0.747, 4.201, 3.168], [9.25, 2.007, 8.21], [6.134, 6.673, 1.528], [8.867, 9.542, 9.313], [4.234, 5.912, 9.472], [4.322, 4.295, 2.508], [9.725, 6.362, 2.084], [1.1, 7.374, 5.08], [0.77, 0.549, 1.782], [3.28, 4.708, 6.225], [2.426, 0.892, 8.935], [9.499, 9.641, 3.62], [5.891, 2.677, 8.843], [3.611, 9.134, 10.108], [4.171, 1.303, 0.591], [7.467, 6.463, 4.92], [0.863, 9.23, 8.454], [3.891, 0.127, 3.748], [7.36, 9.438, 5.965]]}}, "run_times": ["melt and quench on the learned potential PET-MAD-S 1.6 (with VASP's single points, to correct its pressure), 6 runs (100 to 103 atoms): 4,901 to 7,162 s each on 4 vCPUs (AMD EPYC).", "r²SCAN+rVV10 relaxation in VASP, 6 runs (100 to 103 atoms): 378 to 2,402 s each on 16 vCPUs (AMD EPYC, Intel Xeon).", "r²SCAN response to a field in VASP, 4 runs (100 to 103 atoms): 1,985 to 4,799 s each on 16 vCPUs (AMD EPYC).", "r²SCAN response to a field in VASP (again, by damped steps, as the Born charges had missed their sum rule), 2 runs (100 to 103 atoms): 3,429 to 6,107 s each on 16 vCPUs (AMD EPYC).", "r²SCAN+rVV10 force constants in VASP, 4 runs (100 to 103 atoms): 464 to 1,541 s each on 16 vCPUs (AMD EPYC).", "r²SCAN+rVV10 elastic constants in VASP, with no result: 831 s on 16 vCPUs (Intel Xeon).", "HSE06 levels in VASP, 4 runs (100 to 103 atoms): 260 to 368 s each on 16 vCPUs (AMD EPYC).", "r²SCAN optical spectrum in VASP, 4 runs (100 to 103 atoms): 919 to 1,815 s each on 16 vCPUs (AMD EPYC, Intel Xeon).", "r²SCAN+rVV10 elastic constants in VASP, 5 runs (100 to 103 atoms): 846 to 2,120 s each on 16 vCPUs (AMD EPYC, Intel Xeon)."]}